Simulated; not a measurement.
{"material": "A free film of cubic (fluorite, Fm-3m) CeO2 with (111) faces, 6 layers of cations thick, in a 1×2 cell, at its crystal's own lattice, bare, doped with 1 × (2 Y for Ce and 1 O vacancy) in the cell", "series": ["A free film of cubic (fluorite, Fm-3m) CeO2 with (111) faces, 6 layers of cations thick, in a 1×2 cell, at its crystal's own lattice, bare, doped with 1 × (a dopant's neutral group) in the cell. What changes is the dopant."], "method": "Plane-wave PAW DFT in VASP 6.6.1, with static nuclei and a 600 eV cutoff, on a neutral periodic film of Ce46Y2O95 with 14 Å of vacuum and a dipole correction. It was cut from the crystal's r²SCAN+rVV10 structure (indexed on a cell of 5.427, 5.427 and 5.427 Å at 90.0°, 90.0° and 90.0°), with a face of 7.675 × 15.349 Å at 60.0°. Energies are on a 1×1 k-mesh that is shifted off Γ. Levels are on a 2×1 one with Γ, which can miss a band's edge, and so are HSE06's energies, as differences from r²SCAN+rVV10's. One-shot HSE06 is HSE06's energy and levels on r²SCAN+rVV10's orbitals, without self-consistency. There is no vibrational energy, substrate or electrode. The cell has 48 cation sites, 8 in each layer, so the dopants aren't dilute. At each depth the learned potential PET-MAD, with an electrostatic term of ours, searched their sites and surroundings, from the undoped film's r²SCAN+rVV10 structure. The dopants stay in the named layers of cations, or for an anion beside them, and anything that only balances their charge may lie about a layer further. The middle is only 2 layers under a face's, so it isn't the bulk. It is both central layers, which dopants may share, so the sign of the vacuum's step there can depend on which the search took. r²SCAN+rVV10 relaxed the lowest few, with every atom free and steps from PET-MAD, and the other functionals' values are single points on the lowest that keeps the phase, or failing that the lowest. For the solution energy the undoped film takes up 2 cations of bixbyite Y2O3 and gives off 2 cations of fluorite CeO2. By our own mark, a doped film keeps its phase if the bonds of the half of its cations that lie furthest from the dopants are, as vectors, within 0.16 Å of the undoped film's on average.", "known_errors": ["r²SCAN+rVV10's segregation energies, against 4 estimated from annealed surfaces (Y in ZrO2 and Al2O3, Ca in MgO and Mg in Al2O3): 143% off on average (our mark is 50%), and 3 are too large in size; 4 of 4 have the right sign. This missed our marks. Their trends across dopants, and the solution energies, are unchecked.", "The crystals' ionisation energies in HSE06, one-shot or self-consistent, against 9 from photoemission on oxides and GaN: 7% off on average (our mark is 10%), and 3 are too large in size; the changes between them are 71% off (mark 50%), and 24 of 27 go the right way. This missed our marks.", "A search with twice the effort, from another seed, found a lower form, by over 0.05 eV a cell, in 3 of 35 of the dopants' depths that keep their phase. The largest gain was 1.05 eV a cell, or 70% of their mean solution energy.", "In PBEsol, Quantum ESPRESSO's energies for each area differ from VASP's by 1.1% on average, in 82 of our bare films.", "On average over the 20 of our bare CeO2 films that had both, one-shot HSE06 differs from self-consistent HSE06 by 1.1% in the energy for each area, -0.05 eV (-0.7%) in the ionisation energy and +1.02 eV (+32.1%) in the gap.", "A dopant's own empty level may be further off. One-shot gaps are wider than self-consistent ones by 10% in TiO2, 32% in CeO2, and within 5% of them in our other compounds that had both.", "A doped film often has several nearly tied forms, and which is lowest can change the vacuum's step by 1 eV, or as much as its whole size."], "thickness_at_the_crystal's_density_nm": 1.88, "segregation_energy_eV_per_Y": {"about": "The film's energy with the dopants there, over that with them in its middle.", "in the top layer": {"r²SCAN+rVV10": -0.069, "r²SCAN": -0.013, "PBEsol": -0.071, "LDA": -0.156, "one-shot HSE06": -0.075, "methods_agree_on_the_sign": "too close to tell"}, "in the second layer": {"r²SCAN+rVV10": -0.12, "r²SCAN": -0.107, "PBEsol": -0.115, "LDA": -0.135, "one-shot HSE06": -0.221, "methods_agree_on_the_sign": "yes"}}, "about_the_edges": "Against the vacuum beside each face. The film's own edges are its last filled and first empty levels, wherever in the film they lie.", "the_undoped_film's_own_edges_eV": {"r²SCAN+rVV10": {"top": {"ionisation_energy": 6.62, "electron_affinity": 4.48}, "bottom": {"ionisation_energy": 6.62, "electron_affinity": 4.48}, "gap": 2.13}, "one-shot HSE06": {"top": {"ionisation_energy": 7.17, "electron_affinity": 2.76}, "bottom": {"ionisation_energy": 7.17, "electron_affinity": 2.76}, "gap": 4.41}}, "about_the_sites": "Coordinations are Hoppe's effective ones, with their weighted bond lengths, and charges are Bader's. A vacancy's place is the undoped film's O site that is left over when the others are paired with the doped film's anions. Those often move so that two or more sites share the vacancy, and another of them, a few Å away, could then as well have been given.", "with_the_dopants": {"in the top layer": {"search": "PET-MAD relaxed 797 starts, of which 0 left the phase, and r²SCAN+rVV10 relaxed 3. Of PET-MAD's starts, 1 came from the forms that like dopants or hosts take. The others ended +0.01 and +0.12 eV from this one.", "r²SCAN+rVV10_change_in_the_bonds_far_from_them_A": 0.0, "that_change_in_each_layer_from_the_top_A": [0.26, 0.07, 0.02, 0.01, 0.0, 0.0], "solution_energy_eV_per_Y": {"r²SCAN+rVV10": 0.292, "r²SCAN": 0.322, "PBEsol": 0.287, "LDA": 0.245, "one-shot HSE06": 0.273, "methods_agree_on_the_sign": "yes"}, "change_from_the_undoped_film_in_the_top's_vacuum_over_the_bottom's_eV": {"r²SCAN+rVV10": -0.31, "r²SCAN": -0.31, "PBEsol": -0.3, "LDA": -0.3}, "the_film's_own_edges_eV": {"r²SCAN+rVV10": {"top": {"ionisation_energy": 6.2, "electron_affinity": 4.18}, "bottom": {"ionisation_energy": 6.51, "electron_affinity": 4.49}, "gap": 2.02}, "one-shot HSE06": {"top": {"ionisation_energy": 6.8, "electron_affinity": 2.45}, "bottom": {"ionisation_energy": 7.11, "electron_affinity": 2.76}, "gap": 4.35}}, "r²SCAN+rVV10_sites": [{"what": "Y", "depth_under_the_top_layer_A": 0.12, "coordination": 5.9, "bond_A": 2.275, "bader_charge_e": 2.21}, {"what": "Y", "depth_under_the_top_layer_A": 0.11, "distances_to_those_before_A": [4.19], "coordination": 5.8, "bond_A": 2.28, "bader_charge_e": 2.21}, {"what": "O vacancy", "depth_under_the_top_layer_A": -0.79, "distances_to_those_before_A": [2.57, 2.61]}]}, "in the second layer": {"search": "PET-MAD relaxed 797 starts, of which 0 left the phase, and r²SCAN+rVV10 relaxed 3. Of PET-MAD's starts, 1 came from the forms that like dopants or hosts take. The others ended +0.05 and +0.13 eV from this one.", "r²SCAN+rVV10_change_in_the_bonds_far_from_them_A": 0.0, "that_change_in_each_layer_from_the_top_A": [0.25, 0.13, 0.03, 0.01, 0.0, 0.0], "solution_energy_eV_per_Y": {"r²SCAN+rVV10": 0.241, "r²SCAN": 0.228, "PBEsol": 0.243, "LDA": 0.266, "one-shot HSE06": 0.127, "methods_agree_on_the_sign": "yes"}, "change_from_the_undoped_film_in_the_top's_vacuum_over_the_bottom's_eV": {"r²SCAN+rVV10": -0.42, "r²SCAN": -0.42, "PBEsol": -0.38, "LDA": -0.37}, "the_film's_own_edges_eV": {"r²SCAN+rVV10": {"top": {"ionisation_energy": 6.21, "electron_affinity": 4.22}, "bottom": {"ionisation_energy": 6.63, "electron_affinity": 4.64}, "gap": 1.99}, "one-shot HSE06": {"top": {"ionisation_energy": 6.74, "electron_affinity": 2.46}, "bottom": {"ionisation_energy": 7.19, "electron_affinity": 2.9}, "gap": 4.28}}, "r²SCAN+rVV10_sites": [{"what": "Y", "depth_under_the_top_layer_A": 3.27, "coordination": 6.9, "bond_A": 2.315, "bader_charge_e": 2.24}, {"what": "Y", "depth_under_the_top_layer_A": 3.12, "distances_to_those_before_A": [3.8], "coordination": 7.9, "bond_A": 2.374, "bader_charge_e": 2.27}, {"what": "O vacancy", "depth_under_the_top_layer_A": 0.78, "distances_to_those_before_A": [2.49, 4.47]}]}, "in the middle": {"search": "PET-MAD relaxed 797 starts, of which 0 left the phase, and r²SCAN+rVV10 relaxed 3. Of PET-MAD's starts, 1 came from the forms that like dopants or hosts take. The others ended +0.01 and +0.13 eV from this one.", "r²SCAN+rVV10_change_in_the_bonds_far_from_them_A": 0.02, "that_change_in_each_layer_from_the_top_A": [0.0, 0.01, 0.05, 0.21, 0.11, 0.03], "solution_energy_eV_per_Y": {"r²SCAN+rVV10": 0.361, "r²SCAN": 0.335, "PBEsol": 0.358, "LDA": 0.401, "one-shot HSE06": 0.347, "methods_agree_on_the_sign": "yes"}, "change_from_the_undoped_film_in_the_top's_vacuum_over_the_bottom's_eV": {"r²SCAN+rVV10": 0.12, "r²SCAN": 0.12, "PBEsol": 0.1, "LDA": 0.1}, "the_film's_own_edges_eV": {"r²SCAN+rVV10": {"top": {"ionisation_energy": 6.62, "electron_affinity": 4.56}, "bottom": {"ionisation_energy": 6.5, "electron_affinity": 4.45}, "gap": 2.06}, "one-shot HSE06": {"top": {"ionisation_energy": 7.17, "electron_affinity": 2.81}, "bottom": {"ionisation_energy": 7.05, "electron_affinity": 2.69}, "gap": 4.36}}, "r²SCAN+rVV10_sites": [{"what": "Y", "depth_under_the_top_layer_A": 9.3, "coordination": 6.9, "bond_A": 2.313, "bader_charge_e": 2.23}, {"what": "Y", "depth_under_the_top_layer_A": 9.3, "distances_to_those_before_A": [4.08], "coordination": 7.0, "bond_A": 2.308, "bader_charge_e": 2.23}, {"what": "O vacancy", "depth_under_the_top_layer_A": 10.15, "distances_to_those_before_A": [2.52, 2.5]}]}}, "r²SCAN+rVV10_structure_with_the_dopants_in_the_second_layer": {"cell_A": [[7.675, 0.0, 0.0], [7.675, 13.293, 0.0], [0.0, 0.0, 31.2]], "fractional_positions": {"O": "0.1648 0.8362 0.7760; 0.1718 0.3298 0.7742; 0.6641 0.0843 0.7741; 0.6643 0.3366 0.7741; 0.1692 0.0841 0.7738; 0.6823 0.8183 0.7680; 0.6849 0.5912 0.7674; 0.1292 0.5926 0.7670; 0.3323 0.6691 0.7250; 0.8327 0.1675 0.7247; 0.3267 0.9198 0.7246; 0.8351 0.9200 0.7246; 0.8347 0.4134 0.7245; 0.3409 0.4134 0.7243; 0.3361 0.1654 0.7238; 0.5277 0.7451 0.6797; 0.9848 0.7454 0.6793; 0.9895 0.5130 0.6792; 0.4991 0.5013 0.6765; 0.5021 0.9987 0.6760; 0.5012 0.2494 0.6753; 0.0025 0.2481 0.6751; 0.9998 0.0012 0.6749; 0.1731 0.8287 0.6279; 0.1657 0.3375 0.6257; 0.6631 0.3349 0.6247; 0.6659 0.0827 0.6246; 0.1712 0.0820 0.6245; 0.1740 0.5829 0.6234; 0.6605 0.5845 0.6232; 0.6646 0.8362 0.6231; 0.8401 0.9159 0.5749; 0.3303 0.9159 0.5748; 0.8349 0.1665 0.5747; 0.3317 0.1685 0.5746; 0.3327 0.4170 0.5739; 0.3311 0.6690 0.5737; 0.8356 0.4160 0.5733; 0.8350 0.6670 0.5724; 0.5011 0.0001 0.5248; 0.5018 0.2496 0.5242; 0.0012 0.2490 0.5239; 0.4996 0.5006 0.5239; 0.9999 0.0008 0.5239; 0.4993 0.7511 0.5236; 0.0015 0.4999 0.5235; 0.0001 0.7514 0.5234; 0.6667 0.0833 0.4740; 0.1688 0.0829 0.4739; 0.6672 0.3338 0.4738; 0.1672 0.3333 0.4738; 0.1671 0.8340 0.4737; 0.6665 0.8342 0.4736; 0.6670 0.5835 0.4735; 0.1672 0.5839 0.4734; 0.8340 0.1667 0.4238; 0.3341 0.1668 0.4236; 0.3340 0.4167 0.4236; 0.8341 0.4167 0.4235; 0.8335 0.6672 0.4234; 0.8337 0.9172 0.4234; 0.3338 0.9171 0.4234; 0.3337 0.6672 0.4234; 0.5008 0.2502 0.3733; 0.0005 0.2501 0.3733; 0.5005 0.0003 0.3732; 0.5005 0.5002 0.3732; 0.0005 0.5003 0.3732; 0.0004 0.0004 0.3732; 0.0004 0.7504 0.3731; 0.5005 0.7503 0.3731; 0.1672 0.3335 0.3227; 0.6672 0.3336 0.3226; 0.1672 0.0836 0.3226; 0.6671 0.0837 0.3226; 0.1672 0.5836 0.3226; 0.6672 0.5835 0.3226; 0.1671 0.8337 0.3225; 0.6671 0.8337 0.3225; 0.3339 0.4169 0.2738; 0.8340 0.4169 0.2738; 0.8338 0.1670 0.2738; 0.3338 0.1670 0.2738; 0.8339 0.6669 0.2737; 0.3339 0.6669 0.2737; 0.8338 0.9170 0.2737; 0.3338 0.9170 0.2737; 0.5006 0.5002 0.2241; 0.0006 0.5002 0.2241; 0.0006 0.2503 0.2241; 0.5005 0.2503 0.2240; 0.0005 0.7503 0.2240; 0.5005 0.0004 0.2240; 0.0005 0.0004 0.2240; 0.5006 0.7503 0.2240", "Ce": "0.4831 0.7556 0.7499; 0.0075 0.7553 0.7496; 0.5030 0.2487 0.7490; 0.0110 0.4891 0.7489; 0.9970 0.0040 0.7487; 0.0008 0.2493 0.7482; 0.4977 0.0030 0.7480; 0.5073 0.4963 0.7464; 0.3378 0.9154 0.6495; 0.8336 0.9153 0.6495; 0.3399 0.6636 0.6491; 0.3307 0.1691 0.6489; 0.8332 0.1685 0.6488; 0.3308 0.4184 0.6487; 0.6676 0.3344 0.5495; 0.1648 0.3347 0.5492; 0.6673 0.0838 0.5492; 0.6675 0.5828 0.5491; 0.1672 0.0834 0.5491; 0.1681 0.8330 0.5487; 0.6674 0.8335 0.5487; 0.1677 0.5838 0.5485; 0.5005 0.2503 0.4489; 0.0006 0.2502 0.4488; 0.0006 0.0003 0.4486; 0.0004 0.5002 0.4486; 0.5005 0.0004 0.4485; 0.5008 0.5002 0.4485; 0.5005 0.7503 0.4485; 0.0005 0.7505 0.4484; 0.3339 0.1670 0.3482; 0.3339 0.4168 0.3482; 0.8338 0.1670 0.3482; 0.8339 0.4168 0.3482; 0.8338 0.6670 0.3481; 0.3338 0.9170 0.3481; 0.3339 0.6670 0.3481; 0.8338 0.9171 0.3481; 0.6672 0.3336 0.2484; 0.1672 0.3336 0.2484; 0.1672 0.5836 0.2484; 0.6673 0.5836 0.2484; 0.1671 0.0837 0.2484; 0.6671 0.0837 0.2484; 0.6672 0.8337 0.2484; 0.1672 0.8337 0.2484", "Y": "0.8329 0.4188 0.6487; 0.8346 0.6659 0.6438"}}, "run_times": ["a crystal's r²SCAN+rVV10 relaxation in VASP, with steps from PET-MAD (12 atoms): 352 s on 16 vCPUs (AMD EPYC).", "a search of the faces with the learned potential PET-MAD, 4 runs (72 to 144 atoms): 351 to 791 s each on 16 vCPUs (AMD EPYC, Intel Xeon).", "a film's r²SCAN+rVV10 relaxation in VASP, with steps from PET-MAD (72 atoms): 1,569 s on 16 vCPUs (AMD EPYC).", "a film's r²SCAN+rVV10 relaxation in VASP, with steps from PET-MAD, 17 runs (143 to 144 atoms): 1,342 to 4,669 s each on 32 vCPUs (AMD EPYC, Intel Xeon).", "a search of the dopants' sites with the learned potential PET-MAD, 12 runs (143 atoms): 449 to 854 s each on 32 vCPUs (AMD EPYC, Intel Xeon).", "a search of the dopants' sites with the learned potential PET-MAD, 3 runs (143 atoms): 29 to 31 s each on 8 vCPUs (Intel Xeon).", "a film's single points in VASP, in r²SCAN+rVV10, r²SCAN, PBEsol and the LDA, with Bader's charges by critic2, 4 runs (143 to 144 atoms): 6,107 to 8,126 s each on 32 vCPUs (AMD EPYC, Intel Xeon).", "a film's one-shot HSE06 single point in VASP, after one in r²SCAN+rVV10, 4 runs (143 to 144 atoms): 6,640 to 14,652 s each on 32 vCPUs (AMD EPYC, Intel Xeon).", "a crystal's single points in VASP, in r²SCAN+rVV10, r²SCAN, PBEsol and the LDA, with Bader's charges by critic2 (24 atoms): 555 s on 8 vCPUs (Intel Xeon).", "a crystal's one-shot HSE06 single point in VASP, after one in r²SCAN+rVV10, 2 runs (24 to 40 atoms): 281 to 751 s each on 16 vCPUs (AMD EPYC).", "a crystal's r²SCAN+rVV10 relaxation in VASP, with steps from PET-MAD (40 atoms): 1,171 s on 32 vCPUs (AMD EPYC).", "a crystal's single points in VASP, in r²SCAN+rVV10, r²SCAN, PBEsol and the LDA, with Bader's charges by critic2 (40 atoms): 1,337 s on 32 vCPUs (AMD EPYC).", "a crystal's single points in VASP, in r²SCAN+rVV10, r²SCAN, PBEsol and the LDA, with Bader's charges by critic2 (12 atoms): 230 s on 16 vCPUs (AMD EPYC).", "a crystal's one-shot HSE06 single point in VASP, after one in r²SCAN+rVV10 (12 atoms): 158 s on 8 vCPUs (AMD EPYC)."]}